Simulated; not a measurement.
{"formula": "Ba4RhSbO8", "space_group": "Cmmm", "property": "point defect", "of": {"defect": "N on O's site", "site": ["O", "8o", 0.2535, 0, 0.2576]}, "method": {"name": "DD-RSH-CAM supercell at one k-point, with the atoms held where r²SCAN left them after a search in PBEsol, and corrected for its size", "program": "VASP 6.6.1, with our DFT code for the band gap and the permittivities, and pydefect 0.10.1 for the correction", "known_error": "Four deep acceptors' levels were 0.4 to 1.2 eV deeper than measured."}, "notes": ["Each charge's spin was chosen at a k-point that splits degenerate levels, and in PBEsol unless another came close there, so a higher one may be the true one. Only the nearest neighbours are listed, so longer bonds may be left out."], "caution": "Some of these results are doubtful; see the notes after them.", "values": {"host_band_gap_eV": 3.38, "stable_charges": [1, 0, -1], "transition_levels": [{"charges": "+1/0", "above_valence_band_eV": 1.44, "below_conduction_band_eV": 1.93}, {"charges": "0/-1", "above_valence_band_eV": 2.31, "below_conduction_band_eV": 1.06}]}, "structure": {"cell": {"a": 5.76, "b": 13.321, "c": 5.76}, "sites": [["Ba", "4i", 0, 0.3535, 0], ["Ba", "4j", 0, 0.144, 0.5], ["Rh", "2a", 0, 0, 0], ["Sb", "2c", 0.5, 0, 0.5], ["O", "4i", 0, 0.158, 0], ["O", "4j", 0, 0.3509, 0.5], ["O", "8o", 0.2535, 0, 0.2576]], "relaxed_in": "r²SCAN", "starting_structure": "a guess, made by putting other elements into another crystal's structure, and relaxing or resizing it with learned potentials"}, "ground_state": {"method": "r²SCAN", "program": "our DFT code", "energy_above_hull_meV_per_atom": 0, "magnetic_order": "none"}, "notes_on_the_results": {"notes": ["Charges from +1 to −1 were calculated, in a supercell of 84 atoms whose images lie 11.5 Å apart. There, at one mean-value k-point, away from Γ, VASP relaxed 13 defect structures with PBEsol, and then, with r²SCAN, the best at each charge that the defect held. A relaxation stops, often at its first step in the second functional, once it is predicted to gain under 4 meV more in the first or 8 meV in the second, and that gain is counted. One that runs out of steps may have up to 50 meV left. The size correction (after Kumagai and Oba) uses a static permittivity of 12.8 to 15.8 by axis. Of three sites it is on the one that is lowest at a charge of −1, by 0.28 and 0.42 eV in PBEsol. Its other charges were started only there, and on another site its levels may differ.", "VASP then ran DD-RSH-CAM on three of the defect's structures and on the perfect cell, with the atoms held. Those are the states that were stable in r²SCAN or might become so, and the hybrid hasn't tested any other charge. The valence-band top is the perfect cell's highest level, moved by r²SCAN's step from its k-point to the true top, and the gap of 3.4 eV is DD-RSH-CAM's by our DFT code. These values leave out spin–orbit coupling, which narrows the ground state's gap by 0.02 eV. DD-RSH-CAM's share of exact exchange falls from 100% at short range to 22% at long range, which is the inverse of the crystal's electronic permittivity, and is half way between at 0.3 Å. Where a band edge is made of d levels whose shell isn't full, DD-RSH-CAM's gap can be far too wide: by 1 to 3 eV in the monoxides from MnO to NiO (Liu et al., 2020, J. Phys.: Condens. Matter 32, 015502). In our tests it is 0.7 eV too wide in TiO₂, whose shell is empty, and in LiCoO₂, whose cobalt has no moment, it is 6.5 eV where HSE06 gives 4.2.", "As the Fermi level rises through the gap, the defect's charge goes from +1 to 0, then −1. (+1/0) lies 1.44 eV above the valence-band top and 1.93 eV below the conduction-band bottom. (0/−1) lies 2.31 eV above the valence-band top and 1.06 eV below the conduction-band bottom.", "Counting from the valence-band top, the study from r²SCAN's energies, in HSE06's gap of 1.8 eV, has (+1/0) at 0.97 eV; (0/−1) at 1.60 eV. That puts (+1/0) 0.87 eV and (0/−1) 0.24 eV below HSE06's conduction-band bottom.", "At a charge of −1, it has 1 Sb at 1.97 Å, 1 Rh at 2.03 Å and 4 Ba at 2.66 to 2.95 Å, where O had 1 Sb at 1.99 Å, 1 Rh at 2.08 Å and 4 Ba at 2.79 to 2.83 Å. At a charge of 0, with one unpaired electron and 62% of the atoms' spin on one N, it has 1 Rh at 1.91 Å, 1 Sb at 2.06 Å and 4 Ba at 2.72 to 2.97 Å, where O had 1 Sb at 1.99 Å, 1 Rh at 2.08 Å and 4 Ba at 2.79 to 2.83 Å. At a charge of +1, with two unpaired electrons and 89% of the atoms' spin on one N and one Rh, it has 1 Rh at 1.83 Å, 1 Sb at 2.15 Å and 4 Ba at 2.88 Å, where O had 1 Sb at 1.99 Å, 1 Rh at 2.08 Å and 4 Ba at 2.79 to 2.83 Å.", "At a charge of +1, DD-RSH-CAM leaves a force of 1.6 eV/Å, net of any in the perfect cell, on an atom, so that state might gain up to some tenths of an eV by relaxing.", "The remaining notes are on the crystal's structure and ground state.", "In our tests on compounds of Rh, Ir, Pd, Pt or Au with oxygen or a halogen, so narrow a gap in r²SCAN was typically 45 to 65% narrower than HSE06's, which may itself be too wide."]}, "run_times": {"this_property": ["Our DFT code, r²SCAN DFPT permittivity and Born charges with their ground state (14 atoms, 200 k-points, further k-points of its own for the field's response): 73 s on 16 vCPUs (AMD EPYC).", "Our DFT code, RPA@r²SCAN dielectric matrix at one q-point with its ground state (14 atoms, 4 k-points, 922 empty bands, 150 eV screening cutoff): 37 s on 16 vCPUs (Intel Xeon).", "Our DFT code, DD-RSH-CAM single point (14 atoms, 90 k-points): 96 s on 16 vCPUs (Intel Xeon).", "Our DFT code, DD-RSH-CAM's screened stand-in single point with band energies (14 atoms, 90 k-points, bands at 4 k-points): 2.8 min on 16 vCPUs (Intel Xeon).", "Our DFT code, r²SCAN single point (14 atoms, 48 k-points): 5 s on 4 vCPUs (AMD EPYC).", "Our DFT code, HSE06 single point with band energies (14 atoms, 90 k-points, bands at 4 k-points): 2.3 min on 16 vCPUs (Intel Xeon).", "Our DFT code, r²SCAN single point with band energies (14 atoms, 90 k-points, bands at 4 k-points): 10 s on 4 vCPUs (AMD EPYC).", "Our DFT code, r²SCAN DFPT Γ-point phonons, permittivity and Born charges with their ground state (14 atoms, 200 k-points, further k-points of its own for the field's response): 98 s on 16 vCPUs (AMD EPYC).", "pydefect, finite-size charge corrections, 13 runs: 2 to 4 s each on 4 vCPUs, summing to 30 s.", "Its runs, timed or not, include those on the perfect crystal, and the semilocal search for the defect's structures."]}}